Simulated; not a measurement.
{"formula": "In3AsSe6", "space_group": "P-1", "property": "point defect", "of": {"defect": "Sn on In's site", "site": ["In", "2i", 0.0411, 0.1721, 0.1185]}, "method": {"name": "HSE06 supercell at one k-point, with the atoms held where r²SCAN+rVV10 left them after a search in PBEsol, and corrected for its size", "program": "VASP 6.6.1, with our DFT code for the band gap and the permittivities, and pydefect 0.10.1 for the correction", "known_error": "Twenty donors' levels were 0.13 eV from measured ones on average, but the eight deeper than 0.1 eV were 0.3 off and the worst 1.2."}, "notes": ["Charges from +1 to −1 were calculated, in a supercell of 60 atoms whose images lie 12.1 Å apart. There, at one mean-value k-point, away from Γ, VASP relaxed 13 defect structures with PBEsol, and then, with r²SCAN+rVV10, the best at each charge that the defect held. A relaxation stops, often at its first step in the second functional, once it is predicted to gain under 4 meV more in the first or 8 meV in the second, and that gain is counted. One that runs out of steps may have up to 50 meV left. The size correction (after Kumagai and Oba) uses a static permittivity of 13.2 to 18.9 by axis. Of three sites it is on the one that is lowest at a charge of +1, by 0.13 and 0.16 eV in PBEsol. Its other charges were started only there, and on another site its levels may differ.", "Only the nearest neighbours are listed, so longer bonds may be left out."], "caution": "Some of these results are doubtful; see the notes after them.", "values": {"host_band_gap_eV": 1.41, "stable_charges": [1, 0, -1], "transition_levels": [{"charges": "+1/0", "above_valence_band_eV": 1.05, "below_conduction_band_eV": 0.36}, {"charges": "0/-1", "above_valence_band_eV": 1.07, "below_conduction_band_eV": 0.34}]}, "structure": {"cell": {"a": 4.043, "b": 11.41, "c": 12.851, "alpha": 108.5, "beta": 92.4, "gamma": 102.27}, "sites": [["In", "2i", 0.0411, 0.1721, 0.1185], ["In", "2i", 0.2369, 0.6769, 0.2775], ["In", "2i", 0.347, 0.6409, 0.6429], ["As", "2i", 0.1261, 0.0899, 0.7663], ["Se", "2i", 0.0459, 0.192, 0.3383], ["Se", "2i", 0.2651, 0.5461, 0.4054], ["Se", "2i", 0.2572, 0.9506, 0.0939], ["Se", "2i", 0.2898, 0.3358, 0.8579], ["Se", "2i", 0.2704, 0.9144, 0.3806], ["Se", "2i", 0.3694, 0.6657, 0.8599]], "relaxed_in": "r²SCAN+rVV10", "starting_structure": "a calculated one from the Alexandria database"}, "ground_state": {"method": "r²SCAN+rVV10", "program": "our DFT code", "energy_above_hull_meV_per_atom": 35, "magnetic_order": "none"}, "notes_on_the_results": {"notes": ["VASP then ran HSE06 on four of the defect's structures and on the perfect cell, with the atoms held. Those are the states that were stable in r²SCAN or might become so, and the hybrid hasn't tested any other charge. The valence-band top is the perfect cell's highest level, moved by r²SCAN's step from its k-point to the true top, and the gap of 1.4 eV is HSE06's by our DFT code.", "As the Fermi level rises through the gap, the defect's charge goes from +1 to 0, then −1. (+1/0) lies 1.05 eV above the valence-band top and 0.36 eV below the conduction-band bottom. (0/−1) lies 1.07 eV above the valence-band top and 0.34 eV below the conduction-band bottom.", "Counting from the valence-band top, the study from r²SCAN+rVV10's energies, in the same gap, has (+1/0) at 0.91 eV; (0/−1) at 1.02 eV. That study's energy at a charge of 0 isn't plain r²SCAN's, whose self-interaction tends to spread a carrier. The trapped electron's energy is taken from its orbital, as calculated in the same structure without that carrier. Not all of that study's levels are settled.", "At a charge of +1, it has 5 Se at 2.60 to 2.71 Å, where In had 5 Se at 2.63 to 2.78 Å. At a charge of 0, with one unpaired electron and 42% of the atoms' spin on one Sn and one Se, it has 5 Se at 2.68 to 2.84 Å, where In had 5 Se at 2.63 to 2.78 Å. At a charge of −1, it has 6 Se at 2.79 to 3.34 Å, where In had 5 Se at 2.63 to 2.78 Å.", "With self-interaction taken out, the study in r²SCAN traps an electron 0.50 eV from the conduction-band bottom, at a charge of 0. Methods can differ by half an eV or more on such a carrier, even on one structure.", "The charge 0 is stable by only 0.01 eV, which is within this method's error, so it may not be stable at all.", "The remaining notes are on the crystal's structure and ground state.", "The crystal's relaxation moved far from the starting structure.", "The crystal's strongest bonds, judged by their lengths, formed layers before its relaxation, and now form a three-dimensional network.", "At its size, the gap in r²SCAN+rVV10 is typically 20 to 40% too narrow, by our tests, and can be under half the real one."]}, "run_times": {"this_property": ["Our DFT code, r²SCAN single point, 2 runs (20 atoms): 23 s (20 k-points) and 40 s (90 k-points) on 4 vCPUs.", "Our DFT code, r²SCAN single point with band energies, 3 runs (20 atoms, 20 k-points): from 16 s (bands at 30 k-points) to 25 s (bands at 75 k-points) on 16 vCPUs, summing to 66 s.", "Our DFT code, r²SCAN single point with band energies, 2 runs (20 atoms): 33 s (48 k-points, bands at 4 k-points) and 1.9 min (20 k-points, bands at 61 k-points) on 4 vCPUs.", "Our DFT code, HSE06 single point with band energies (20 atoms, 24 k-points, bands at 6 k-points): 3.7 min on 32 vCPUs (AMD EPYC).", "Our DFT code, r²SCAN DFPT Γ-point phonons, permittivity and Born charges with their ground state (20 atoms, 32 k-points, further k-points of its own for the field's response): 5.3 min on 16 vCPUs (Intel Xeon).", "pydefect, finite-size charge corrections, 22 runs: 2 to 4 s each on 4 vCPUs (AMD EPYC), summing to 56 s.", "Its runs, timed or not, include those on the perfect crystal, and the semilocal search for the defect's structures."]}}